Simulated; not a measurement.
{"formula": "Mg(NO3)2·2H2O", "space_group": "P2_1/c", "property": "infrared spectrum", "method": {"name": "r²SCAN+rVV10, from the harmonic vibrations at Γ and the Born charges, with the response to a field in r²SCAN", "program": "dft", "known_error": "In our tests of r²SCAN on 200 measured infrared and Raman lines of 41 crystals, half of the frequencies were within 1.6% and nine in ten within 7%, soft ones worst, but no intensity was compared with a measurement."}, "notes": ["By symmetry, the optical modes are 21Ag + 21Bg, seen in Raman spectra alone; and 23Au + 22Bu, seen in infrared spectra alone.", "Only a few kinds of bond are examined in naming a mode's motion, so it may also stretch others.", "The lines are at their harmonic, transverse frequencies. Stability away from Γ wasn't calculated. Intensities are areas, averaged over directions and for a mole of the formula as it's written. A relative one has the largest as 100, and is null where symmetry forbids the line. Brackets give the direction of the field that is absorbed. Only the main shares of the kinetic energy are given.", "Harmonic stretches of bonds to H lie several per cent above the real ones.", "The remaining notes are on the crystal's structure and ground state.", "The gap in r²SCAN+rVV10 is typically 20 to 30% too narrow, by our tests."], "structure": {"cell": {"a": 5.682, "b": 5.862, "c": 8.504, "beta": 91.21}, "sites": [["Mg", "2a", 0, 0, 0], ["N", "4e", 0.2508, 0.1543, 0.3025], ["H", "4e", 0.3261, 0.7003, 0.0971], ["H", "4e", 0.3963, 0.7009, 0.4384], ["O", "4e", 0.0605, 0.1144, 0.2311], ["O", "4e", 0.2592, 0.7409, 0.4988], ["O", "4e", 0.2481, 0.2314, 0.9275], ["O", "4e", 0.4413, 0.0825, 0.2537]], "relaxed_in": "r²SCAN+rVV10", "starting_structure": "a calculated one from the Materials Project"}, "values": {"infrared_active_lines": 45, "strongest_line_cm-1": 1378, "its_intensity_km_per_mol": 2012, "total_intensity_km_per_mol": 8997, "highest_polar_longitudinal_frequency_cm-1": 3693, "lines": [{"frequency_cm-1": 66, "symmetry": "Ag", "relative_intensity": null, "raman_active": true, "kinetic_energy": "O 81%, N 16%", "motion": "shifts NO₃ groups"}, {"frequency_cm-1": 106, "symmetry": "Au (∥ b)", "relative_intensity": 0, "raman_active": false, "kinetic_energy": "O 82%", "motion": "turns NO₃ groups"}, {"frequency_cm-1": 108, "symmetry": "Bg", "relative_intensity": null, "raman_active": true, "kinetic_energy": "O 85%", "motion": "shifts NO₃ groups"}, {"frequency_cm-1": 108, "symmetry": "Ag", "relative_intensity": null, "raman_active": true, "kinetic_energy": "O 83%, N 15%", "motion": "shifts NO₃ groups"}, {"frequency_cm-1": 109, "symmetry": "Bu (⊥ b)", "relative_intensity": 0, "raman_active": false, "kinetic_energy": "O 74%, Mg 16%"}, {"frequency_cm-1": 125, "symmetry": "Au (∥ b)", "relative_intensity": 0, "raman_active": false, "kinetic_energy": "O 81%", "motion": "shifts NO₃ groups"}, {"frequency_cm-1": 127, "symmetry": "Ag", "relative_intensity": null, "raman_active": true, "kinetic_energy": "O 98%", "motion": "turns NO₃ groups"}, {"frequency_cm-1": 129, "symmetry": "Bg", "relative_intensity": null, "raman_active": true, "kinetic_energy": "O 90%"}, {"frequency_cm-1": 134, "symmetry": "Au (∥ b)", "relative_intensity": 0, "raman_active": false, "kinetic_energy": "O 85%"}, {"frequency_cm-1": 140, "symmetry": "Bu (⊥ b)", "relative_intensity": 3, "raman_active": false, "kinetic_energy": "O 69%, Mg 18%"}, {"frequency_cm-1": 146, "symmetry": "Au (∥ b)", "relative_intensity": 0, "raman_active": false, "kinetic_energy": "O 84%"}, {"frequency_cm-1": 149, "symmetry": "Ag", "relative_intensity": null, "raman_active": true, "kinetic_energy": "O 93%"}, {"frequency_cm-1": 151, "symmetry": "Bg", "relative_intensity": null, "raman_active": true, "kinetic_energy": "O 82%", "motion": "shifts NO₃ groups"}, {"frequency_cm-1": 163, "symmetry": "Bu (⊥ b)", "relative_intensity": 2, "raman_active": false, "kinetic_energy": "O 73%", "motion": "shifts NO₃ groups"}, {"frequency_cm-1": 166, "symmetry": "Bg", "relative_intensity": null, "raman_active": true, "kinetic_energy": "O 88%"}, {"frequency_cm-1": 173, "symmetry": "Au (∥ b)", "relative_intensity": 0, "raman_active": false, "kinetic_energy": "O 84%"}, {"frequency_cm-1": 184, "symmetry": "Ag", "relative_intensity": null, "raman_active": true, "kinetic_energy": "O 75%, H 17%"}, {"frequency_cm-1": 188, "symmetry": "Ag", "relative_intensity": null, "raman_active": true, "kinetic_energy": "O 79%, N 16%", "motion": "shifts NO₃ groups"}, {"frequency_cm-1": 188, "symmetry": "Bu (⊥ b)", "relative_intensity": 0, "raman_active": false, "kinetic_energy": "O 90%"}, {"frequency_cm-1": 192, "symmetry": "Bu (⊥ b)", "relative_intensity": 0, "raman_active": false, "kinetic_energy": "O 95%", "motion": "turns NO₃ groups"}, {"frequency_cm-1": 201, "symmetry": "Au (∥ b)", "relative_intensity": 0, "raman_active": false, "kinetic_energy": "O 63%, Mg 27%"}, {"frequency_cm-1": 207, "symmetry": "Bg", "relative_intensity": null, "raman_active": true, "kinetic_energy": "O 88%", "motion": "shifts H₂O groups"}, {"frequency_cm-1": 210, "symmetry": "Au (∥ b)", "relative_intensity": 0, "raman_active": false, "kinetic_energy": "O 76%", "motion": "shifts H₂O groups"}, {"frequency_cm-1": 213, "symmetry": "Ag", "relative_intensity": null, "raman_active": true, "kinetic_energy": "O 93%"}, {"frequency_cm-1": 217, "symmetry": "Bg", "relative_intensity": null, "raman_active": true, "kinetic_energy": "O 94%", "motion": "turns NO₃ groups"}, {"frequency_cm-1": 227, "symmetry": "Bu (⊥ b)", "relative_intensity": 3, "raman_active": false, "kinetic_energy": "O 64%, Mg 18%"}, {"frequency_cm-1": 232, "symmetry": "Au (∥ b)", "relative_intensity": 1, "raman_active": false, "kinetic_energy": "O 65%, Mg 26%"}, {"frequency_cm-1": 245, "symmetry": "Bu (⊥ b)", "relative_intensity": 0, "raman_active": false, "kinetic_energy": "O 76%, Mg 16%"}, {"frequency_cm-1": 250, "symmetry": "Bg", "relative_intensity": null, "raman_active": true, "kinetic_energy": "O 83%", "motion": "shifts NO₃ groups"}, {"frequency_cm-1": 254, "symmetry": "Bg", "relative_intensity": null, "raman_active": true, "kinetic_energy": "O 94%", "motion": "turns NO₃ groups"}, {"frequency_cm-1": 259, "symmetry": "Ag", "relative_intensity": null, "raman_active": true, "kinetic_energy": "O 94%", "motion": "turns NO₃ groups"}, {"frequency_cm-1": 315, "symmetry": "Au (∥ b)", "relative_intensity": 0, "raman_active": false, "kinetic_energy": "Mg 45%, O 30%, H 21%", "motion": "stretches Mg–O"}, {"frequency_cm-1": 320, "symmetry": "Bu (⊥ b)", "relative_intensity": 6, "raman_active": false, "kinetic_energy": "Mg 53%, O 32%", "motion": "stretches Mg–O"}, {"frequency_cm-1": 340, "symmetry": "Au (∥ b)", "relative_intensity": 5, "raman_active": false, "kinetic_energy": "Mg 50%, O 26%, H 21%", "motion": "stretches Mg–O"}, {"frequency_cm-1": 355, "symmetry": "Bg", "relative_intensity": null, "raman_active": true, "kinetic_energy": "O 85%", "motion": "shifts H₂O groups"}, {"frequency_cm-1": 357, "symmetry": "Ag", "relative_intensity": null, "raman_active": true, "kinetic_energy": "O 68%, H 31%", "motion": "shifts H₂O groups"}, {"frequency_cm-1": 358, "symmetry": "Bu (⊥ b)", "relative_intensity": 16, "raman_active": false, "kinetic_energy": "H 57%, Mg 24%, O 19%", "motion": "turns H₂O groups"}, {"frequency_cm-1": 385, "symmetry": "Bu (⊥ b)", "relative_intensity": 10, "raman_active": false, "kinetic_energy": "Mg 61%, O 27%", "motion": "stretches Mg–O"}, {"frequency_cm-1": 389, "symmetry": "Ag", "relative_intensity": null, "raman_active": true, "kinetic_energy": "H 59%, O 40%", "motion": "turns H₂O groups"}, {"frequency_cm-1": 400, "symmetry": "Bg", "relative_intensity": null, "raman_active": true, "kinetic_energy": "H 88%", "motion": "turns H₂O groups"}, {"frequency_cm-1": 413, "symmetry": "Au (∥ b)", "relative_intensity": 0, "raman_active": false, "kinetic_energy": "H 52%, Mg 33%"}, {"frequency_cm-1": 482, "symmetry": "Au (∥ b)", "relative_intensity": 5, "raman_active": false, "kinetic_energy": "Mg 51%, O 44%", "motion": "stretches Mg–O"}, {"frequency_cm-1": 485, "symmetry": "Bu (⊥ b)", "relative_intensity": 2, "raman_active": false, "kinetic_energy": "Mg 49%, O 46%", "motion": "stretches Mg–O"}, {"frequency_cm-1": 615, "symmetry": "Bu (⊥ b)", "relative_intensity": 3, "raman_active": false, "kinetic_energy": "H 87%", "motion": "turns H₂O groups"}, {"frequency_cm-1": 624, "symmetry": "Au (∥ b)", "relative_intensity": 34, "raman_active": false, "kinetic_energy": "H 89%", "motion": "turns H₂O groups"}, {"frequency_cm-1": 651, "symmetry": "Bg", "relative_intensity": null, "raman_active": true, "kinetic_energy": "H 93%", "motion": "turns H₂O groups"}, {"frequency_cm-1": 654, "symmetry": "Ag", "relative_intensity": null, "raman_active": true, "kinetic_energy": "H 94%", "motion": "turns H₂O groups"}, {"frequency_cm-1": 671, "symmetry": "Bu (⊥ b)", "relative_intensity": 17, "raman_active": false, "kinetic_energy": "H 91%", "motion": "turns H₂O groups"}, {"frequency_cm-1": 694, "symmetry": "Au (∥ b)", "relative_intensity": 3, "raman_active": false, "kinetic_energy": "H 88%", "motion": "turns H₂O groups"}, {"frequency_cm-1": 699, "symmetry": "Ag", "relative_intensity": null, "raman_active": true, "kinetic_energy": "H 92%", "motion": "turns H₂O groups"}, {"frequency_cm-1": 714, "symmetry": "Bg", "relative_intensity": null, "raman_active": true, "kinetic_energy": "H 84%", "motion": "turns H₂O groups"}, {"frequency_cm-1": 736, "symmetry": "Au (∥ b)", "relative_intensity": 0, "raman_active": false, "kinetic_energy": "O 93%", "motion": "bends NO₃ groups"}, {"frequency_cm-1": 737, "symmetry": "Bg", "relative_intensity": null, "raman_active": true, "kinetic_energy": "O 91%", "motion": "bends NO₃ groups"}, {"frequency_cm-1": 738, "symmetry": "Ag", "relative_intensity": null, "raman_active": true, "kinetic_energy": "O 92%", "motion": "bends NO₃ groups"}, {"frequency_cm-1": 742, "symmetry": "Bu (⊥ b)", "relative_intensity": 0, "raman_active": false, "kinetic_energy": "O 92%", "motion": "bends NO₃ groups"}, {"frequency_cm-1": 762, "symmetry": "Ag", "relative_intensity": null, "raman_active": true, "kinetic_energy": "O 91%", "motion": "bends NO₃ groups"}, {"frequency_cm-1": 764, "symmetry": "Bg", "relative_intensity": null, "raman_active": true, "kinetic_energy": "O 91%", "motion": "bends NO₃ groups"}, {"frequency_cm-1": 765, "symmetry": "Au (∥ b)", "relative_intensity": 0, "raman_active": false, "kinetic_energy": "O 90%", "motion": "bends NO₃ groups"}, {"frequency_cm-1": 768, "symmetry": "Bu (⊥ b)", "relative_intensity": 0, "raman_active": false, "kinetic_energy": "O 89%", "motion": "bends NO₃ groups"}, {"frequency_cm-1": 811, "symmetry": "Au (∥ b)", "relative_intensity": 1, "raman_active": false, "kinetic_energy": "N 76%, O 24%", "motion": "bends NO₃ groups"}, {"frequency_cm-1": 813, "symmetry": "Bu (⊥ b)", "relative_intensity": 1, "raman_active": false, "kinetic_energy": "N 73%, O 26%", "motion": "bends NO₃ groups"}, {"frequency_cm-1": 813, "symmetry": "Ag", "relative_intensity": null, "raman_active": true, "kinetic_energy": "N 75%, O 25%", "motion": "bends NO₃ groups"}, {"frequency_cm-1": 817, "symmetry": "Bg", "relative_intensity": null, "raman_active": true, "kinetic_energy": "N 70%, O 24%", "motion": "bends NO₃ groups"}, {"frequency_cm-1": 1105, "symmetry": "Bg", "relative_intensity": null, "raman_active": true, "kinetic_energy": "O 100%", "motion": "stretches N–O symmetrically"}, {"frequency_cm-1": 1107, "symmetry": "Ag", "relative_intensity": null, "raman_active": true, "kinetic_energy": "O 100%", "motion": "stretches N–O symmetrically"}, {"frequency_cm-1": 1108, "symmetry": "Au (∥ b)", "relative_intensity": 0, "raman_active": false, "kinetic_energy": "O 100%", "motion": "stretches N–O symmetrically"}, {"frequency_cm-1": 1108, "symmetry": "Bu (⊥ b)", "relative_intensity": 0, "raman_active": false, "kinetic_energy": "O 100%", "motion": "stretches N–O symmetrically"}, {"frequency_cm-1": 1378, "symmetry": "Bu (⊥ b)", "relative_intensity": 100, "raman_active": false, "kinetic_energy": "N 69%, O 28%", "motion": "stretches N–O antisymmetrically"}, {"frequency_cm-1": 1380, "symmetry": "Ag", "relative_intensity": null, "raman_active": true, "kinetic_energy": "N 70%, O 27%", "motion": "stretches N–O antisymmetrically"}, {"frequency_cm-1": 1398, "symmetry": "Bg", "relative_intensity": null, "raman_active": true, "kinetic_energy": "N 68%, O 28%", "motion": "stretches N–O antisymmetrically"}, {"frequency_cm-1": 1413, "symmetry": "Bu (⊥ b)", "relative_intensity": 70, "raman_active": false, "kinetic_energy": "N 70%, O 28%", "motion": "stretches N–O antisymmetrically"}, {"frequency_cm-1": 1421, "symmetry": "Au (∥ b)", "relative_intensity": 18, "raman_active": false, "kinetic_energy": "N 67%, O 28%", "motion": "stretches N–O antisymmetrically"}, {"frequency_cm-1": 1456, "symmetry": "Bg", "relative_intensity": null, "raman_active": true, "kinetic_energy": "N 69%, O 29%", "motion": "stretches N–O antisymmetrically"}, {"frequency_cm-1": 1458, "symmetry": "Au (∥ b)", "relative_intensity": 4, "raman_active": false, "kinetic_energy": "N 69%, O 28%", "motion": "stretches N–O antisymmetrically"}, {"frequency_cm-1": 1464, "symmetry": "Ag", "relative_intensity": null, "raman_active": true, "kinetic_energy": "N 70%, O 29%", "motion": "stretches N–O antisymmetrically"}, {"frequency_cm-1": 1651, "symmetry": "Bg", "relative_intensity": null, "raman_active": true, "kinetic_energy": "H 88%", "motion": "bends H₂O groups"}, {"frequency_cm-1": 1653, "symmetry": "Ag", "relative_intensity": null, "raman_active": true, "kinetic_energy": "H 89%", "motion": "bends H₂O groups"}, {"frequency_cm-1": 1657, "symmetry": "Bu (⊥ b)", "relative_intensity": 19, "raman_active": false, "kinetic_energy": "H 89%", "motion": "bends H₂O groups"}, {"frequency_cm-1": 1661, "symmetry": "Au (∥ b)", "relative_intensity": 0, "raman_active": false, "kinetic_energy": "H 86%", "motion": "bends H₂O groups"}, {"frequency_cm-1": 3585, "symmetry": "Ag", "relative_intensity": null, "raman_active": true, "kinetic_energy": "H 95%", "motion": "stretches O–H"}, {"frequency_cm-1": 3589, "symmetry": "Bu (⊥ b)", "relative_intensity": 60, "raman_active": false, "kinetic_energy": "H 95%", "motion": "stretches O–H"}, {"frequency_cm-1": 3590, "symmetry": "Bg", "relative_intensity": null, "raman_active": true, "kinetic_energy": "H 95%", "motion": "stretches O–H"}, {"frequency_cm-1": 3593, "symmetry": "Au (∥ b)", "relative_intensity": 4, "raman_active": false, "kinetic_energy": "H 95%", "motion": "stretches O–H"}, {"frequency_cm-1": 3667, "symmetry": "Ag", "relative_intensity": null, "raman_active": true, "kinetic_energy": "H 94%", "motion": "stretches O–H"}, {"frequency_cm-1": 3673, "symmetry": "Bu (⊥ b)", "relative_intensity": 49, "raman_active": false, "kinetic_energy": "H 94%", "motion": "stretches O–H"}, {"frequency_cm-1": 3675, "symmetry": "Bg", "relative_intensity": null, "raman_active": true, "kinetic_energy": "H 94%", "motion": "stretches O–H"}, {"frequency_cm-1": 3682, "symmetry": "Au (∥ b)", "relative_intensity": 2, "raman_active": false, "kinetic_energy": "H 93%", "motion": "stretches O–H antisymmetrically"}]}, "ground_state": {"method": "r²SCAN+rVV10", "program": "dft", "energy_above_hull_meV_per_atom": 0, "magnetic_order": "none"}, "notes_on_the_results": {"notes": ["The Born charges, as means over directions and each element's atoms, are 2.24 for Mg, 1.99 for N, 0.54 for H and −1.05 for O. A line's dipole needn't follow from the mean Born charges, since their principal values run from 0.27 to 3.03 for N, from 0.34 to 0.86 for H and from −2.12 to −0.37 for O."]}, "run_times": {"this_property": ["r²SCAN+rVV10 finite-difference Γ-point phonons with their ground state (30 atoms, 36 k-points): 3.9 min on 16 vCPUs (AMD EPYC).", "r²SCAN DFPT permittivity and Born charges with their ground state (30 atoms, 36 k-points, further k-points of its own for the field's response): 15 s on 16 vCPUs (AMD EPYC).", "Together these used 66 vCPU-minutes."]}}